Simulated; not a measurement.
{"formula": "Tl2Mg3Br8", "space_group": "C2/m", "property": "orbital make-up of the electronic states", "method": {"name": "r²SCAN+rVV10, with Löwdin's projections of the states", "program": "our DFT code", "known_error": "In our tests on 61 crystals, our DFT code and VASP agreed within 0.05 eV on a centre and 1 point on a share nine times in ten, but another choice of orbitals often changes a share by 10 to 60% of itself, and typically moves a centre by 0.1 eV, or by 0.3 for an early metal's d and 0.7 for a metal's p."}, "notes": ["Our DFT code projects the states on free atoms' orbitals, made orthogonal by Löwdin's method, and our own script averages over energy, so counts and shares are approximate.", "A shell's centre is the mean energy of the middle 80% of its filled states, over all its element's atoms, and its marks are the means around their 10% and 90% points. Its count includes its share of the bonds, so a formally empty shell has one too.", "Energies are from the valence-band top, and states are counted down to −17 eV. A shell may have gaps between its marks, so its centre is a mean and needn't be a level. Weight in a distant band can pull a mark far out, and the centre too.", "The shares of the highest filled and the lowest empty state are means over any states that are degenerate with them. Those within 0.3 eV can differ, since a flatter band nearby can outweigh that state.", "The rest of the states lies in shells that aren't named, such as most elements' outer s, or in no orbital, as between the atoms. Most metals' empty p shells aren't projected on, so their neighbours' counts and shares take in part of that weight.", "These states are calculated without spin–orbit coupling, which would split Br 4p and Tl 6p.", "The remaining notes are on the crystal's structure and ground state.", "Without spin–orbit coupling, the gap in r²SCAN+rVV10 of a halide of Tl or Pb is typically about 10% too narrow.", "With spin–orbit coupling a gap in r²SCAN+rVV10 is usually too narrow, so it needn't be nearer the real one than the gap without."], "values": {"filled_shells": {"Tl 6s": {"electrons_per_atom": 2.0, "centre_eV": -3.39, "lower_mark_eV": -4.6, "upper_mark_eV": -0.3}, "Tl 6p": {"electrons_per_atom": 0.8, "centre_eV": null, "lower_mark_eV": null, "upper_mark_eV": -1.2}, "Br 4p": {"electrons_per_atom": 5.6, "centre_eV": -1.86, "lower_mark_eV": -3.5, "upper_mark_eV": -0.7}}, "shares_within_0.3_eV_of_the_valence_band_top_percent": {"Br 4p": 75, "Tl 6s": 23, "the rest": 1}, "shares_within_0.3_eV_of_the_conduction_band_bottom_percent": {"Tl 6p": 76, "Br 4p": 8, "the rest": 15}, "shares_of_the_highest_filled_state_percent": {"Br 4p": 75, "Tl 6s": 24, "the rest": 1}, "shares_of_the_lowest_empty_state_percent": {"Tl 6p": 75, "Br 4p": 6, "the rest": 19}}, "structure": {"cell": {"a": 15.871, "b": 7.833, "c": 6.838, "beta": 106.87}, "sites": [["Tl", "4i", 0.2613, 0, 0.8351], ["Mg", "2a", 0, 0, 0], ["Mg", "4h", 0, 0.2597, 0.5], ["Br", "4i", 0.098, 0, 0.397], ["Br", "4i", 0.3932, 0, 0.5551], ["Br", "8j", 0.0952, 0.2382, 0.8909]], "relaxed_in": "r²SCAN+rVV10", "starting_structure": "a calculated one from the Alexandria database"}, "ground_state": {"method": "r²SCAN+rVV10", "program": "our DFT code", "energy_above_hull_meV_per_atom": 49, "magnetic_order": "none"}, "notes_on_the_results": {"notes": ["Part of Tl 6p lies far down, among the s bands, which pull its lower mark down to −14.1 eV, and can pull its centre too, which comes out at −4.53 eV, so neither is given as a value."]}, "run_times": {"this_property": ["Our DFT code, r²SCAN+rVV10 single point with density of states (13 atoms, 4×4×4 k-mesh, 576-point k-mesh for the density of states): 49 s on 16 vCPUs (Intel Xeon)."]}}